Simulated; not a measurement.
{"material": "rutile TiO₂ with 2 Ga for Ti and 1 O vacancy in 8 formula units, in the lowest arrangement found, as a (110) film clamped to the lattice of RuO₂", "wanted": "its permittivity, soft modes and gap, as a capacitor's dielectric", "series": ["rutile TiO₂ with 2 M for Ti and 1 O vacancy in 8 formula units, in the lowest arrangement found, as a (110) film clamped to the lattice of RuO₂: M changes", "rutile TiO₂ with 2 Ga for Ti and 1 O vacancy in 8 formula units, in the lowest arrangement found, as a (hkl) film clamped to the lattice of RuO₂: the film's plane changes", "rutile TiO₂ with 2 Ga for Ti and 1 O vacancy in 8 formula units, in the lowest arrangement found, as a (110) film clamped to the lattice of an electrode: the electrode changes"], "method": "Plane-wave PAW DFT in VASP 6.6.1 (a patched build, r10), at 0 K and without spin, in a neutral periodic cell, Ti₆Ga₂O₁₅. It has a cutoff of 600 eV, mostly the GW potentials, a correction for Pulay stress, and 16 k-points, moved a quarter of a step off Γ. The learned potential PET-MAD relaxed all 16 distinct arrangements of the added and missing atoms, and the film keeps the stress-free cell's. It then searched for distortions from 33 shaken starts, and PBEsol relaxed its lowest minimum. The arrangements had two searches, of which the second and longer favoured symmetric ones, and replaced the first only if PBEsol put it 3 meV per formula unit lower. As the cell repeats, its added Ga atoms form endless rows of sites under 4.7 Å apart. Each functional relaxed the atoms and the lattice itself, and went on downhill wherever a vibration at Γ was unstable, alone or with a strain, whose stiffness was taken from the learned potential. So only distortions with this cell's period were tried. The film is a bulk cell with no surfaces, which can stretch and shear out of its plane. Its strain is counted from the stress-free cell's lattice in the same functional, with the shear that its dopants' order gives it, and is positive in tension. The electrode gives only its lattice, which is relaxed in that functional without spin. The misfit is between the two crystals' lattices, each averaged to its ideal phase's symmetry. Force constants are by central differences: along all 66 directions in PBEsol, and along the soft and polar ones (12 in r²SCAN+rVV10 and 11 in the LDA) in the others, with PBEsol's between the rest. Optical permittivities and Born charges are by perturbation theory, which VASP doesn't have for meta-GGAs. So each permittivity that is labelled r²SCAN+rVV10 has that functional's structure and forces, but PBEsol's optical part and Born charges on that structure. For fields of 1 MV/cm, the atoms are relaxed at fixed strain under the field's forces on their zero-field Born charges, with the symmetry that the field leaves. Gaps are on a finer mesh through Γ. A hybrid's is for the r²SCAN+rVV10 structure, as PBEsol's gap there plus the hybrid's change from it on a coarse mesh. The dielectric-dependent hybrid is PBE0 with its share of exact exchange set to 1 over PBEsol's mean optical permittivity there. In r²SCAN+rVV10 the force on an atom of Ga has a numerical ripple as it crosses the real-space grid. That was measured by sliding the whole crystal rigidly, at one k-point, and taken off the force constants, though some of it remains in the structure and in the values in a field. ", "definitions": "Permittivities are relative and at fixed strain, for one domain with classical ions at 0 K, and have no part from moving walls, hopping defects or carriers. a, b and c are the conventional axes of the ideal rutile structure, as this cell deforms them. Where it shears them, values along a, b and c are along the three perpendicular directions that lie nearest to them. A mean is a third of the trace. A numerical range is for every force constant being 0.1 eV/Å² stiffer or softer, and a permittivity is given as over a value where a direction that carries a dipole is too flat to resolve. The permittivity between two fields is the change in electric displacement over the change in field, each applied to the relaxed cell. An axis's soft mode is the lowest transverse vibration that gives at least a tenth of the ions' permittivity along it, or else the one that gives most. Where several give about a tenth, a slight change in the forces can change which that is. Even with no strain, a film's plane can split equal vibrations, and so their share. A negative frequency is an imaginary one. A polar distortion is one that allows a polarisation which the ions on their ideal sites wouldn't, and may be only a dopant's off-centring. Shifts are from the nearest ideal sites, less the anions' mean shift. Their polarisation has no part from the electrons, and includes that of the atoms that move around a dopant or vacancy, which isn't ferroelectricity. Space groups hold within 0.012 Å, and coordinations are Hoppe's effective ones. A cell's framework is the bonds of the cations on Ti's sites, up to 1.3 times each one's mean length. The cell counts as its phase while it keeps most of the ideal framework's bonds, gains few others, and keeps roughly its shape, so it may be tilted, distorted, or rebuilt around a dopant.", "known_errors": ["Against measurements, where the first method is judged by marks that were set beforehand. In these checks alone, a cell with any polar distortion counts as having a 1/ε of 0, since none of the measured crystals is ferroelectric.", "1/ε of rutile, anatase, SnO₂ and GeO₂ at room temperature, in r²SCAN+rVV10, PBEsol and the LDA: 7 values are off by a mean 27%, 31% and 21%, or with signs −23%, −31% and −19% (mark 20%). That misses.", "1/ε of rutile, titanates and BaZrO₃ under 50 K, in r²SCAN+rVV10, PBEsol and the LDA: 6 values are off by a mean 32%, 49% and 31%, or with signs −27%, −49% and −2.7% (mark 20%). That misses.", "1/ε between undoped oxides or their axes, in r²SCAN+rVV10, PBEsol and the LDA: 20 changes are off by 23%, 24% and 26% of their mean size (mark 50%); the sign is right in 20, 20 and 20 of 20 (mark 80%). That passes. Scored again afterwards, with each polar cell's own permittivity: 20 changes are off by 24%, 26% and 26% of their mean size; the sign is right in 20, 19 and 20 of 20.", "1/ε with doping or alloying, in rutile, perovskites and MgO, where Al in rutile has only a sign, in r²SCAN+rVV10, PBEsol and the LDA: 7 changes are off by 132%, 122% and 136% of their mean size (mark 50%); the sign is right in 8, 5 and 7 of 10 (mark 80%). That misses. Scored again afterwards, with each polar cell's own permittivity: 7 changes are off by 62%, 72% and 63% of their mean size; the sign is right in 8, 6 and 7 of 10.", "Anatase's soft mode under strain, with no measurement on strained rutile, in r²SCAN+rVV10, PBEsol and the LDA: 3 changes are off by 113%, 121% and 62% of their mean size (mark 50%); the sign is right in 3, 3 and 3 of 3 (mark 100%). That misses.", "SrTiO₃'s permittivity between ±1 MV/cm at room temperature, from a fit that is probably extrapolated, and which of two directions in rutile a field lowers more, in r²SCAN+rVV10, PBEsol and the LDA: 1 value is off by 39%, 54% and 17%, or with signs 39%, 54% and 17% (mark 30%); the sign is right in 1, 1 and 1 of 1 (mark 100%). That misses.", "Undoped oxides' soft modes at room temperature, in r²SCAN+rVV10, PBEsol and the LDA: 11 values are off by a mean 17%, 27% and 15%, or with signs −14%, −27% and −9% (mark 15%). That misses.", "Lattice constants from rutile to RuO₂, IrO₂ and SnO₂, in r²SCAN+rVV10, PBEsol and the LDA: 6 changes are off by 10%, 17% and 16% of their mean size (mark 20%); the sign is right in 6, 6 and 6 of 6 (mark 100%). That passes.", "Undoped oxides' lattice constants at room temperature, in r²SCAN+rVV10, PBEsol and the LDA: 12 values are off by a mean 0.2%, 0.3% and 1.2%, or with signs −0.2%, −0.3% and −1.2% (mark 0.5%). That passes.", "Undoped oxides' optical permittivity, which for the first method is PBEsol's on its structure, in r²SCAN+rVV10, PBEsol and the LDA: 7 values are off by a mean 15%, 16% and 15%, or with signs 15%, 16% and 15% (mark 10%). That misses.", "Undoped oxides' gaps, mostly optical ones, in HSE06, the dielectric-dependent hybrid, r²SCAN+rVV10, PBEsol and the LDA: 18 values are off by a mean 8%, 6%, 29%, 42% and 40%, or with signs −2.6%, 3.0%, −29%, −42% and −40% (mark 10%); 11 changes are off by 38%, 20%, 38%, 48% and 43% of their mean size (mark 50%); the sign is right in 10, 11, 10, 9 and 10 of 11 (mark 80%). That passes.", "Undoped rutile TiO₂ is much too soft here. Its permittivity in r²SCAN+rVV10 is about 270 along a and 440 along c, against a measured 90 and 167 at room temperature, and 115 and 251 at 4 K (Samara and Peercy). So it probably turns polar too readily with strain or dopants. In PBEsol even the stress-free crystal distorts, by its vibration at (½, ½, ¼), which the real one doesn't.", "A ferroelectric cell's permittivity is that of one frozen domain. So a dopant or strain that makes it more polar can lower it here, and yet raise it at room temperature, by bringing the Curie point nearer. No such permittivity has a check against measurements.", "A finer k-mesh moved a soft mode's force constant by up to 0.1 eV/Å² in rutile, anatase and SrTiO₃, which is about 3% of a permittivity of 100, and 30% of one of 1,000. Equivalent axes can differ by as much. Four cases were repeated whole on finer meshes, which moved their gaps by under 1%.", "In the first 63 repeats in Quantum ESPRESSO, with other potentials, PBEsol's 1/ε differed by a median 3%. Soft crystals differed more: KTaO₃'s permittivity was about 330 here and 2,500 there, and BaO's 109 and 75.", "A doped cell is one arrangement, and not an average over them. So the arrangement, and the cell's shape, can decide the sign of a change, and of a trend with the share.", "The learned potential slightly favours polar forms. Of the first 135 cells that were searched again from another seed, two ended lower, by 1 and 4 meV per formula unit. "], "doubts": ["Some of these results are doubtful; see the notes after them."], "static_permittivity_normal_to_the_film": {"r²SCAN+rVV10": 81.4, "PBEsol": 81.5, "LDA": 74.1}, "static_permittivity_along_a_b_c": {"r²SCAN+rVV10": [62.8, 87.8, 76.9], "PBEsol": [60.9, 84.3, 74.8], "LDA": [60.7, 83.1, 70.0]}, "mean_static_permittivity": {"r²SCAN+rVV10": 75.8, "PBEsol": 73.3, "LDA": 71.3}, "principal_static_permittivities": {"r²SCAN+rVV10": [58.2, 73.9, 95.3], "PBEsol": [55.8, 69.1, 95.1], "LDA": [55.6, 70.1, 88.1]}, "optical_permittivity_along_a_b_c": {"PBEsol on the r²SCAN+rVV10 structure": [6.16, 6.3, 7.01], "PBEsol": [6.04, 6.2, 6.94], "LDA": [6.17, 6.31, 7.03]}, "normal to the film": {"static_permittivity's_numerical_range": {"r²SCAN+rVV10": [77.0, 86.7], "PBEsol": [76.3, 88.0], "LDA": [70.5, 78.4]}, "permittivity_between_fields_of_±1_MV_per_cm": {"r²SCAN+rVV10": 94.4, "PBEsol": 90.4, "LDA": 82.4}, "polarisation_gained_in_each_field_uC_per_cm2": {"r²SCAN+rVV10": [6.19, 10.35], "PBEsol": [5.99, 9.84], "LDA": [5.62, 8.8]}, "energy_stored_in_each_field_J_per_cm3": {"r²SCAN+rVV10": [2.93, 5.95], "PBEsol": [2.8, 5.54], "LDA": [2.69, 4.94]}}, "soft_mode_along_a_b_c_per_cm": {"r²SCAN+rVV10": [81, 81, 115], "PBEsol": [75, 75, 117], "LDA": [76, 85, 121]}, "its_share_of_the_ions'_permittivity": {"r²SCAN+rVV10": [0.17, 0.22, 0.2], "PBEsol": [0.29, 0.22, 0.31], "LDA": [0.17, 0.36, 0.29]}, "the_cell's_lowest_and_highest_optical_vibration_per_cm": {"PBEsol": [75, 820]}, "gap_eV": {"r²SCAN+rVV10": 2.38, "PBEsol": 2.01, "LDA": 1.96, "HSE06": 3.62, "dielectric-dependent hybrid": 3.45}, "dielectric-dependent_hybrid's_share_of_exact_exchange": 0.154, "space_group": {"r²SCAN+rVV10": "P1, with a polar distortion", "PBEsol": "P1, with a polar distortion", "LDA": "P1, with a polar distortion"}, "a_b_c_A": {"r²SCAN+rVV10": [4.485, 4.497, 3.106], "PBEsol": [4.496, 4.507, 3.094], "LDA": [4.453, 4.463, 3.078]}, "angles_deg": {"r²SCAN+rVV10": [90.0, 90.0, 87.6], "PBEsol": [90.0, 90.1, 87.2], "LDA": [90.0, 90.0, 87.5]}, "volume_per_formula_unit_A3": {"r²SCAN+rVV10": 31.3, "PBEsol": 31.32, "LDA": 30.55}, "mean_polar_shift_of_Ti_along_a_b_c_A": {"r²SCAN+rVV10": [0.097, 0.064, -0.079], "PBEsol": [0.11, 0.071, -0.084], "LDA": [0.101, 0.064, -0.08]}, "polarisation_of_the_ions'_shifts_by_formal_charges_uC_per_cm2": {"r²SCAN+rVV10": 17.2, "PBEsol": 19.4, "LDA": 17.9}, "as_a_film": {"normal_along_a_b_c": [0.71, 0.71, 0.0], "electrode's_a_c_A": {"r²SCAN+rVV10": [4.466, 3.106], "PBEsol": [4.466, 3.094], "LDA": [4.43, 3.077]}, "strain_of_a_c_that_sets_the_plane_percent": {"r²SCAN+rVV10": [-2.5, 4.45], "PBEsol": [-2.78, 4.24], "LDA": [-2.62, 4.46]}, "mean_stress_in_the_plane_GPa": {"r²SCAN+rVV10": 3.1, "PBEsol": 1.8, "LDA": 2.8}, "energy_over_the_stress-free_cell_meV_per_formula_unit": {"r²SCAN+rVV10": 61.4, "PBEsol": 55.1, "LDA": 60.5}}, "what_explains_them_in_r²SCAN+rVV10": {"by_element": {"Ga": {"mean_bond_A": 1.93, "shortest_bond_A": 1.871, "coordination": 4.9, "largest_shift_A": 0.37, "mean_PBEsol_born_charge_along_a_b_c_e": [3.22, 3.28, 4.03]}, "Ti": {"mean_bond_A": 1.943, "shortest_bond_A": 1.763, "coordination": 5.5, "largest_shift_A": 0.34, "mean_PBEsol_born_charge_along_a_b_c_e": [5.74, 5.94, 6.49]}, "O": {"largest_shift_A": 0.26, "mean_PBEsol_born_charge_along_a_b_c_e": [-2.72, -2.81, -3.13]}}, "framework's_bonds": {"ideal": 45, "lost": 0, "new": 0}, "cations_on_the_sites_beside_each_anion_vacancy": ["Ga Ga Ti"], "valence_edge": {"over_the_mean_potential_at_the_oxygen_cores_eV": 122.68, "elements'_shares": {"O": 0.99}}, "conduction_edge": {"over_the_mean_potential_at_the_oxygen_cores_eV": 125.06}}, "changes": {"from": "rutile TiO₂ with 2 Ga for Ti and 1 O vacancy in 8 formula units, in the lowest arrangement found, as a (110) film at 0% biaxial strain", "1000 over the static permittivity normal to the film": {"r²SCAN+rVV10": 0.4, "PBEsol": 2.1, "LDA": 0.9, "methods_agree_on_the_sign": "too close to tell"}, "1000 over the mean static permittivity": {"r²SCAN+rVV10": 7.7, "PBEsol": 3.0, "LDA": 4.2, "methods_agree_on_the_sign": "yes"}, "the permittivity between fields of ±1 MV/cm normal to the film": {"r²SCAN+rVV10": 6.0, "PBEsol": -11.6, "LDA": 3.1, "methods_agree_on_the_sign": "no"}, "the gap, in eV": {"r²SCAN+rVV10": -0.07, "PBEsol": -0.06, "LDA": -0.07, "HSE06": -0.07, "dielectric-dependent hybrid": -0.09, "methods_agree_on_the_sign": "yes"}}, "r²SCAN+rVV10_structure": {"cell_A": [[4.573, 4.598, -0.014], [4.395, -4.395, 0.0], [-4.495, -0.113, -6.206]], "fractional_positions": {"Ga": "0.3884 0.8618 0.7227; 0.9381 0.9969 0.9970", "Ti": "0.1464 0.6349 0.2547; 0.8829 0.3905 0.7768; 0.2675 0.2648 0.4967; 0.6751 0.1425 0.2906; 0.7711 0.7568 0.5004; 0.4985 0.4832 0.9938", "O": "0.3682 0.1767 0.7488; 0.3681 0.5703 0.7464; 0.0508 0.7443 0.4899; 0.4475 0.7402 0.4836; 0.1199 0.3120 0.2420; 0.1189 0.9269 0.2389; 0.1956 0.4989 0.0001; 0.8760 0.0684 0.7540; 0.8759 0.6826 0.7539; 0.5606 0.2518 0.5044; 0.9579 0.2532 0.5093; 0.6155 0.4231 0.2451; 0.6524 0.0007 0.0027; 0.6189 0.8215 0.2488; 0.8010 0.4979 0.9994"}}, "notes_on_the_results": {"doubts": ["The dopants have one of several orientations to the film, the same at every strain. In the stress-free cell, PBEsol's permittivity is 97.8 normal to this plane, and 97.8 to 125 over the planes that are equivalent without dopants or distortions.", "Since the film keeps the shear of its dopants' order, lengths in its plane differ by up to 1.6% in r²SCAN+rVV10 from those of an unsheared film on that electrode, whose permittivity could differ by tens of percent.", "In r²SCAN+rVV10, PBEsol and the LDA the cell is polar, so its permittivity may be a frozen ferroelectric's, and far from that at room temperature."]}, "run_times": ["a search with the learned potential PET-MAD, 3 runs (12 to 23 atoms): 31 to 77 s each on 16 vCPUs (AMD EPYC, Intel Xeon).", "a search with the learned potential PET-MAD (23 atoms): 175 s on 32 vCPUs (AMD EPYC).", "PBEsol relaxation in VASP, 11 runs (12 to 23 atoms): 170 to 576 s each on 16 vCPUs (AMD EPYC, Intel Xeon).", "PBEsol forces on displaced atoms in VASP, 20 runs (23 atoms): 584 to 1,395 s each on 16 vCPUs (AMD EPYC, Intel Xeon).", "r²SCAN+rVV10 relaxation in VASP, 4 runs (12 to 23 atoms): 988 to 1,566 s each on 16 vCPUs (AMD EPYC, Intel Xeon).", "PBEsol permittivity and Born charges by perturbation theory in VASP, 4 runs (23 atoms): 720 to 1,262 s each on 16 vCPUs (AMD EPYC, Intel Xeon).", "r²SCAN+rVV10 forces on displaced atoms in VASP, 15 runs (23 atoms): 464 to 1,323 s each on 16 vCPUs (AMD EPYC, Intel Xeon).", "r²SCAN+rVV10 forces on a crystal that slides across the grid in VASP, 4 runs (23 atoms): 625 to 1,143 s each on 16 vCPUs (AMD EPYC, Intel Xeon).", "r²SCAN+rVV10 relaxation under constant forces in VASP, 7 runs (23 atoms): 1,302 to 1,946 s each on 16 vCPUs (AMD EPYC).", "PBEsol relaxation under constant forces in VASP, 4 runs (23 atoms): 238 to 706 s each on 16 vCPUs (AMD EPYC, Intel Xeon).", "LDA relaxation in VASP, 3 runs (12 to 23 atoms): 368 to 571 s each on 16 vCPUs (AMD EPYC).", "LDA forces on displaced atoms in VASP, 3 runs (23 atoms): 614 to 1,053 s each on 16 vCPUs (AMD EPYC).", "LDA permittivity and Born charges by perturbation theory in VASP, 2 runs (23 atoms): 772 to 808 s each on 16 vCPUs (AMD EPYC).", "LDA relaxation under constant forces in VASP, 4 runs (23 atoms): 200 to 448 s each on 16 vCPUs (AMD EPYC, Intel Xeon).", "r²SCAN+rVV10 levels on a fine mesh in VASP (23 atoms): 601 s on 16 vCPUs (Intel Xeon).", "PBEsol levels on a fine mesh in VASP, 3 runs (23 atoms): 160 to 420 s each on 16 vCPUs (AMD EPYC, Intel Xeon).", "LDA levels on a fine mesh in VASP (23 atoms): 292 s on 16 vCPUs (Intel Xeon).", "HSE06 single point in VASP, 2 runs (23 atoms): 581 to 617 s each on 32 vCPUs (AMD EPYC, Intel Xeon).", "dielectric-dependent hybrid single point in VASP (23 atoms): 534 s on 32 vCPUs (AMD EPYC)."]}